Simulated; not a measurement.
{"formula": "Hf4GeC2", "space_group": "Cmcm", "property": "electric field gradients and quadrupole couplings", "method": {"name": "r²SCAN", "program": "dft", "known_error": "In our tests on 74 crystals, 83 quadrupole couplings of various elements lay typically 10% from the measured ones, and within 25% four times in five, though small ones can be far off."}, "notes": ["The gradients are for atoms at rest. Vzz is the tensor's principal value of largest size. A coupling is the size of eQVzz/h, for the isotope's tabulated quadrupole moment Q (Stone, IAEA, INDC(NDS)-0833, 2021). A site's number counts its element's sites in the structure's order.", "Spin–orbit coupling is left out, which can move the gradients at and beside Hf. In our tests it moved some heavy elements' by next to nothing, and Bi's in Bi₂Se₃ by over half."], "caution": "Some of these results are doubtful; see the notes after them.", "values": {"sites": {"Hf1": {"Vzz_1e21_V_per_m2": 37.5, "asymmetry": 0.13, "isotope": "177Hf", "quadrupole_coupling_size_MHz": 3054, "highest_NQR_line_MHz": 653}, "Hf2": {"Vzz_1e21_V_per_m2": 24.0, "asymmetry": 0.8, "isotope": "177Hf", "quadrupole_coupling_size_MHz": 1958, "highest_NQR_line_MHz": 391}, "Hf3": {"Vzz_1e21_V_per_m2": -13.4, "asymmetry": 0.58, "isotope": "177Hf", "quadrupole_coupling_size_MHz": 1089, "highest_NQR_line_MHz": 225}, "Ge": {"Vzz_1e21_V_per_m2": 2.2, "asymmetry": 0.81, "Vzz_axis": "along c", "isotope": "73Ge", "quadrupole_coupling_size_MHz": 10.4, "highest_NQR_line_MHz": 1.64}, "C": {"Vzz_1e21_V_per_m2": -0.58, "asymmetry": 0.04}}}, "structure": {"cell": {"a": 3.397, "b": 11.133, "c": 11.566}, "sites": [["Hf", "4a", 0, 0, 0], ["Hf", "4c", 0, 0.4245, 0.25], ["Hf", "8f", 0, 0.2628, 0.6081], ["Ge", "4c", 0, 0.1082, 0.25], ["C", "8f", 0, 0.3643, 0.061]], "relaxed_in": "r²SCAN", "starting_structure": "a calculated one from the Alexandria database"}, "ground_state": {"method": "r²SCAN", "program": "dft", "energy_above_hull_meV_per_atom": 43, "magnetic_order": "none"}, "notes_on_the_results": {"notes": ["By Löwdin's projections, Ge's p orbital along the axis of Vzz holds 1.10 electrons, and the two across it 1.06 each on average. These counts move charge from anions to cations, so they compare only between sites with like neighbours, and to about 0.03 electron. In our tests an imbalance of under 0.2 electron followed the gradient poorly.", "At Hf1, Hf2, Hf3 and C, a coarser mesh of k-points may change the gradient by up to a quarter, or by 0.04 × 10²¹ V/m² where it is small.", "Where the asymmetry is near 1, Vzz's sign and axis say little."]}, "run_times": {"this_property": ["r²SCAN single point with electric field gradients, 2 runs (14 atoms): 13 s (450 k-points) and 32 s (882 k-points) on 16 vCPUs.", "r²SCAN single point (14 atoms, 450 k-points): 37 s on 16 vCPUs (Intel Xeon).", "Together these used 22 vCPU-minutes."]}}